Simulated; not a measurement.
{"formula": "PbLa3I3", "space_group": "I4_132", "property": "orbital make-up of the electronic states", "method": {"name": "r²SCAN+rVV10, with Löwdin's projections of the states", "program": "our DFT code", "known_error": "In our tests on 61 crystals, our DFT code and VASP agreed within 0.05 eV on a centre and 1 point on a share nine times in ten, but another choice of orbitals often changes a share by 10 to 60% of itself, and typically moves a centre by 0.1 eV, or by 0.3 for an early metal's d and 0.7 for a metal's p."}, "notes": ["Our DFT code projects the states on free atoms' orbitals, made orthogonal by Löwdin's method, and our own script averages over energy, so counts and shares are approximate.", "A shell's centre is the mean energy of the middle 80% of its filled states, over all its element's atoms, and its marks are the means around their 10% and 90% points. Its count includes its share of the bonds, so a formally empty shell has one too.", "Energies are from the Fermi level, and states are counted down to −12 eV, or −17 for Pb 6s, Pb 6p, La 5d and I 5p. A shell may have gaps between its marks, so its centre is a mean and needn't be a level. Weight in a distant band can pull a mark far out, and the centre too.", "Densities of states are of both spins, and are converged to about 5%, except beside narrow peaks and in dips. Those at the Fermi level are averaged over about 0.1 eV, so beside a steep edge they take in its tail.", "The rest of the states lies in shells that aren't named, such as most elements' outer s, or in no orbital, as between the atoms. Most metals' empty p shells aren't projected on, so their neighbours' counts and shares take in part of that weight.", "The d shell of La is wide enough to take in part of the neighbours' states, so its weight in the filled states and at the Fermi level can be too high.", "The f shell of La is empty in the free atom, so its count is mixed in from other states, and its weight in the filled states and at the Fermi level depends much on the projection.", "These states are calculated without spin–orbit coupling, which would split I 5p and Pb 6p."], "values": {"filled_shells": {"Pb 6s": {"electrons_per_atom": 1.4, "centre_eV": -8.71, "lower_mark_eV": -8.9, "upper_mark_eV": -8.3}, "Pb 6p": {"electrons_per_atom": 2.9, "centre_eV": -1.82, "lower_mark_eV": -2.4, "upper_mark_eV": -1.4}, "La 5d": {"electrons_per_atom": 2.2, "centre_eV": -2.68, "lower_mark_eV": null, "upper_mark_eV": -0.3}, "La 4f": {"electrons_per_atom": 0.1, "centre_eV": -2.24, "lower_mark_eV": -5.2, "upper_mark_eV": -0.2}, "I 5p": {"electrons_per_atom": 5.2, "centre_eV": -5.0, "lower_mark_eV": -5.7, "upper_mark_eV": -4.3}}, "states_at_the_fermi_level_per_eV_per_atom": 0.45, "mean_states_per_eV_per_atom_in_ranges_from_the_fermi_level": {"−1.5 to 0 eV": 0.29, "−0.3 to 0 eV": 0.33, "0 to 0.3 eV": 0.56, "0 to 1.5 eV": 4.13}, "shares_at_the_fermi_level_percent": {"La 5d": 77, "La 4f": 12, "I 5p": 3, "Pb 6p": 2, "the rest": 5}, "states_at_the_fermi_level_per_eV_per_atom_of_its_element": {"Pb 6s": 0.0, "Pb 6p": 0.074, "La 5d": 0.82, "La 4f": 0.13, "I 5p": 0.035}}, "structure": {"cell": {"a": 12.936}, "sites": [["Pb", "8a", 0.125, 0.125, 0.125], ["La", "24g", 0.125, 0.1184, 0.3684], ["I", "24h", 0.125, 0.3832, 0.8668]], "relaxed_in": "r²SCAN+rVV10", "starting_structure": "a measured one from the Crystallography Open Database"}, "ground_state": {"method": "r²SCAN+rVV10", "program": "our DFT code", "energy_above_hull_meV_per_atom": 0, "magnetic_order": "none"}, "notes_on_the_results": {"notes": ["Part of La 5d lies far down, among the s bands, which pull its lower mark down to −8.4 eV, so that isn't given as a value.", "Within 1.5 eV of the Fermi level the density of states, per eV and atom and averaged over about 0.1 eV, is highest (13.73) at +1.35 eV. It stays above half of that from +1.07 to +1.48 eV. Unaveraged, it is under 0.002, as in a gap or a very light band, from about −1.23 to −1.03 eV."]}, "run_times": {"this_property": ["Our DFT code, r²SCAN+rVV10 single point with density of states (28 atoms, 4×4×4 k-mesh, 7×7×7 k-mesh for the density of states): 2.3 min on 16 vCPUs (AMD EPYC)."]}}